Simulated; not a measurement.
{"formula": "Sc6MgAl2", "space_group": "P4_2/mnm", "property": "electric field gradients and quadrupole couplings", "method": {"name": "r²SCAN", "program": "dft", "known_error": "In our tests on 74 crystals, none a known magnet or with a U, 83 quadrupole couplings lay typically 10% from the measured ones, but small ones can be far off, and in four salts with nearly degenerate d orbitals Fe's Mössbauer splittings were mostly 1.6 to 3 times too large."}, "notes": ["The gradients are for atoms at rest. Vzz is the tensor's principal value of largest size. A coupling is the size of eQVzz/h, for the isotope's tabulated quadrupole moment Q (Stone, IAEA, INDC(NDS)-0833, 2021). A site's number counts its element's sites in the structure's order.", "The gradients are those of the magnetic state, whose order, uneven filling of the orbitals or slight distortion can give a site a gradient or an asymmetry that the structure's symmetry forbids. Where it makes a site's atoms differ, the largest is given. An NQR line leaves out the hyperfine field of that order, which would split it."], "caution": "Some of these results are doubtful; see the notes after them.", "values": {"sites": {"Sc1": {"Vzz_1e21_V_per_m2": -0.66, "asymmetry": 0.53, "isotope": "45Sc", "quadrupole_coupling_size_MHz": 3.51, "highest_NQR_line_MHz": 0.731}, "Sc2": {"Vzz_1e21_V_per_m2": 0.18, "asymmetry": 0.92, "isotope": "45Sc", "quadrupole_coupling_size_MHz": 0.936, "highest_NQR_line_MHz": 0.182}, "Mg": {"Vzz_1e21_V_per_m2": -1.82, "asymmetry": 0.41, "isotope": "25Mg", "quadrupole_coupling_size_MHz": 8.77, "highest_NQR_line_MHz": 2.55}, "Al": {"Vzz_1e21_V_per_m2": -0.21, "asymmetry": 0.41, "Vzz_axis": "along c", "isotope": "27Al", "quadrupole_coupling_size_MHz": 0.751, "highest_NQR_line_MHz": 0.219}}}, "structure": {"cell": {"a": 9.334, "c": 4.544}, "sites": [["Sc", "4f", 0.3482, 0.3482, 0], ["Sc", "8i", 0.0026, 0.3261, 0], ["Mg", "2a", 0, 0, 0], ["Al", "4g", 0.3216, 0.6784, 0]], "relaxed_in": "r²SCAN", "starting_structure": "a calculated one from the Alexandria database"}, "ground_state": {"method": "r²SCAN", "program": "dft", "energy_above_hull_meV_per_atom": 86, "magnetic_order": "ferromagnetic"}, "notes_on_the_results": {"notes": ["By Löwdin's projections, Al's p orbital along the axis of Vzz holds 1.02 electrons, and the two across it 0.99 each on average. These counts move charge from anions to cations, so they compare only between sites with like neighbours, and to about 0.03 electron. In our tests an imbalance of under 0.2 electron followed the gradient poorly.", "At Sc1, Sc2 and Mg, a coarser mesh of k-points may change the gradient by up to a quarter, or by 0.04 × 10²¹ V/m² where it is small.", "Where the asymmetry is near 1, Vzz's sign and axis say little.", "The remaining notes are on the crystal's structure and ground state.", "DFT often gives a metal weak moments that the real one lacks, so this one's may not be real."]}, "run_times": {"this_property": ["r²SCAN single point with electric field gradients, 2 runs (18 atoms, spin-polarised): 34 s (216 k-points) and 44 s (450 k-points) on 16 vCPUs (AMD EPYC).", "r²SCAN single point (18 atoms, 216 k-points, spin-polarised): 27 s on 16 vCPUs (AMD EPYC).", "Together these used 28 vCPU-minutes."]}}